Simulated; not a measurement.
{"formula": "BiNbO4", "space_group": "Pnna", "property": "the electronic and static permittivities, Born charges and optical vibrations at Γ", "method": {"name": "the dielectric response, starting from the crystal as relaxed in r²SCANh", "program": "our DFT code", "run_in": "r²SCANh", "by_quantity": ["birefringence: r²SCANh, of the electrons alone, at long wavelengths; in size", "refractive index: r²SCANh, of the electrons alone, at long wavelengths"], "in_general": "Perturbation theory gives the electronic permittivity and, except in most magnets, the Born charges. Where it can't take the ground state's functional, another stands in. Harmonic vibrations give the ions' part. Against measurements, r²SCAN's electronic permittivity was typically 5% off (HSE06's 2%), at worst 31% high or 66% low, and the top frequency 3%. Across 120 crystals, r²SCAN's static permittivity was typically 4% off below 20, and 21% above. Our DFT code gives the electrons' response and force constants. A repeat uses VASP. Our own scripts take slopes where runs give only forces or Berry phases, impose symmetry and sum rules, find the modes, and apply Gonze and Lee's formulas.", "caveats": ["Our DFT code calculated the response to a field and the vibrations at Γ by perturbation theory in r²SCANh, for the relaxed crystal. The force constants come from a coarser k-mesh than usual, and are corrected by the change that r²SCAN shows between the two. The field's k-mesh was a little too coarse. So the response is corrected by two thirds of the change that r²SCAN shows from that mesh to a converged one, since HSE06's electronic permittivity changed by about that share in our tests.", "Those differ slightly, which adds to the error of any difference between the runs, and can by itself fail a check."]}, "caution": "Some of these results are doubtful; see the notes after them.", "structure": {"cell": {"a": 5.693, "b": 11.715, "c": 5.001}, "sites": [["Bi", "4c", 0.25, 0, 0.217], ["Nb", "4d", 0.6508, 0.25, 0.25], ["O", "8e", 0.0829, 0.0984, 0.914], ["O", "8e", 0.1438, 0.6948, 0.0044]], "relaxed_in": "r²SCANh", "starting_structure": "a measured one from the Crystallography Open Database"}, "values": {"electronic_permittivity": 5.21, "static_permittivity": null, "refractive_index": 2.282, "birefringence": 0.065, "lowest_optical_vibration_at_Γ_in_cm⁻¹": 22, "highest_vibration_at_Γ_without_the_longitudinal_shift_in_cm⁻¹": 902, "highest_vibration_at_Γ_with_the_longitudinal_shift_in_cm⁻¹": 902}, "notes_on_the_results": {"notes": ["Our DFT code calculated the response to a field and the vibrations at Γ by perturbation theory in r²SCANh, for the relaxed crystal. The force constants come from a coarser k-mesh than usual, and are corrected by the change that r²SCAN shows between the two. The field's k-mesh was a little too coarse. So the response is corrected by two thirds of the change that r²SCAN shows from that mesh to a converged one, since HSE06's electronic permittivity changed by about that share in our tests. Uncorrected, its mean is 5.08.", "Electronic permittivity ε∞, with the ions held: 5.08 along a, 5.38 along b and 5.17 along c, with a mean of 5.21. Well below the gap and above the vibrations, the mean gives a refractive index of 2.282, and the birefringence is 0.065.", "Born charges in e, as means over directions: Bi +4.44 (principal values +3.91, +4.24 and +5.17), Nb +7.17, O1 −2.88 (principal values −4.71, −2.89 and −1.03), O2 −2.93 (principal values −5.42, −2.12 and −1.25).", "The static permittivity is too unsure to count as a result. It rests on a polar vibration so soft, at 22 cm⁻¹, that a small error in the forces would change it by more than a fifth. As calculated, the static permittivity would be 21.5 along a, 146 along b and 27.1 along c, with a mean of 64.9. The polar vibrations' mean frequency, weighted by what each adds and taken over inverse squares, is only roughly 33 cm⁻¹.", "Optical vibrations at Γ, without the longitudinal shift, run from 22 to 902 cm⁻¹, and number 69. The lowest one's kinetic energy is 65% Bi and 33% O, and the highest one's 97% O. With the field that a long polar wave brings, the polar vibrations reach 807 cm⁻¹ at most, so the highest frequency is still the 902 of one that isn't polar."], "on_the_method": {"caveats": ["The static permittivity is too unsure to count as a result. It rests on a polar vibration so soft, at 22 cm⁻¹, that a small error in the forces would change it by more than a fifth."]}}, "run_times": {"this_calculation": ["Our DFT code, r²SCANh DFPT Γ-point phonons with their ground state (24 atoms, 18 k-points): 18 min on 32 vCPUs (AMD EPYC).", "Our DFT code, r²SCAN DFPT Γ-point phonons with their ground state, 2 runs (24 atoms): 25 s (18 k-points) and 27 s (24 k-points) on 16 vCPUs (AMD EPYC).", "Our DFT code, r²SCANh single point (24 atoms, 8 k-points): 19 s on 16 vCPUs (AMD EPYC).", "Our DFT code, r²SCANh DFPT permittivity and Born charges with their ground state (24 atoms, 8 k-points): 4.3 min on 16 vCPUs (AMD EPYC).", "Our DFT code, r²SCAN DFPT permittivity and Born charges with their ground state (24 atoms, 8 k-points): 4.6 min on 4 vCPUs (Intel Xeon).", "Our DFT code, r²SCAN DFPT permittivity and Born charges with their ground state (24 atoms, 24 k-points, 24-point k-mesh for the density and further k-points of its own for the field's response): 17 s on 16 vCPUs (AMD EPYC).", "Together these used 11 vCPU-hours."]}}